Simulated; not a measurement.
{"formula": "CaSeO4·2H2O", "space_group": "C2/c", "property": "Seebeck coefficient against doping and temperature", "of": {"carriers": "holes"}, "method": {"name": "Boltzmann equation at a constant relaxation time, on HSE06's bands with spin–orbit coupling, as our own script fitted them to its levels and r²SCAN's", "program": "The DFT code and BoltzTraP2 26.3.1", "known_error": "In our only tests with gaps over 1 eV in r²SCAN, on three oxides and TiCoSb, whose gaps reach 2.2 eV, it fell short of all 14 measured coefficients, typically by a third."}, "notes": ["BoltzTraP2 interpolated the bands from 91 k-points that symmetry leaves distinct, and misses further points near the edges by about 4 meV.", "Each mass is that of one parabolic band with as many holes and the same conductivity or Seebeck coefficient.", "The values without an axis are for grains of all orientations side by side. In so low a symmetry the axes are the conductivity's principal ones, which are found anew at each doping and temperature.", "While one sign of carrier conducts, the coefficient depends on how the relaxation time changes with energy, and not on its length. The second set of values has scattering in proportion to the density of states, which in doped crystals missed measurements by more, nearly always falling short, and sometimes had the wrong sign.", "Doping only moves the Fermi level in the static crystal's bands, which is crude at 10²¹ per cm³. Phonon drag and polarons are left out, and whether the crystal can be so doped or so heated isn't calculated.", "The remaining notes are on the crystal's structure and ground state.", "The gap in r²SCAN+rVV10 is typically 20 to 30% too narrow, by our tests."], "caution": "Some of these results are doubtful; see the notes after them.", "values": {"net_doping_per_cm3": [1e+18, 1e+19, 1e+20, 1e+21], "seebeck_coefficient_microvolt_per_K": {"300 K": [812, 614, 416, 219], "600 K": [878, 679, 481, 283], "900 K": [914, 716, 518, 320]}, "seebeck_coefficient_with_scattering_by_density_of_states_microvolt_per_K": {"300 K": [774, 576, 378, 186], "600 K": [859, 660, 462, 266], "900 K": [914, 716, 517, 321]}, "seebeck_coefficient_by_axis_microvolt_per_K": {"best conducting": {"300 K": [797, 599, 401, 204], "600 K": [865, 666, 468, 271], "900 K": [905, 707, 508, 310]}, "second": {"300 K": [837, 638, 440, 240], "600 K": [886, 687, 489, 290], "900 K": [918, 720, 521, 323]}, "third": {"300 K": [840, 642, 444, 249], "600 K": [914, 716, 517, 320], "900 K": [941, 743, 544, 346]}}, "conductivity_over_relaxation_time_1e18_per_ohm_m_s": {"300 K": [0.0024, 0.024, 0.24, 2.2], "600 K": [0.0014, 0.014, 0.14, 1.4], "900 K": [0.0011, 0.011, 0.11, 1.0]}, "conductivity_over_relaxation_time_by_axis_1e18_per_ohm_m_s": {"best conducting": {"300 K": [0.0044, 0.044, 0.44, 4.0], "600 K": [0.0024, 0.024, 0.24, 2.2], "900 K": [0.0017, 0.017, 0.17, 1.6]}, "second": {"300 K": [0.002, 0.02, 0.2, 2.0], "600 K": [0.0014, 0.014, 0.14, 1.3], "900 K": [0.0011, 0.011, 0.11, 1.0]}, "third": {"300 K": [0.00069, 0.0069, 0.069, 0.66], "600 K": [0.00055, 0.0055, 0.055, 0.54], "900 K": [0.00047, 0.0047, 0.047, 0.47]}}, "fermi_level_below_the_valence_band_top_eV": {"300 K": [-0.2, -0.14, -0.08, -0.01], "600 K": [-0.44, -0.33, -0.21, -0.08], "900 K": [-0.71, -0.53, -0.35, -0.17]}, "conductivity_mass_in_electron_masses": {"300 K": [12, 12, 12, 13], "600 K": [20, 20, 20, 21], "900 K": [26, 26, 26, 27]}, "seebeck_mass_in_electron_masses": {"300 K": [12, 12, 12, 11], "600 K": [9.8, 9.8, 9.8, 9.6], "900 K": [8.7, 8.7, 8.7, 8.6]}, "highest_power_factor_over_relaxation_time_1e10_W_per_m_K2_s": {"300 K": 11, "600 K": 11, "900 K": 11}, "doping_at_that_power_factor_per_cm3": {"300 K": 1e+21, "600 K": 1e+21, "900 K": 1e+21}, "seebeck_coefficient_at_that_power_factor_microvolt_per_K": {"300 K": 219, "600 K": 283, "900 K": 320}, "gap_of_these_bands_eV": 6.42}, "structure": {"cell": {"a": 6.472, "b": 15.383, "c": 5.78, "beta": 116.8}, "sites": [["Ca", "4e", 0, 0.1678, 0.25], ["H", "8f", 0.2447, 0.0038, 0.574], ["H", "8f", 0.2443, 0.4154, 0.2575], ["Se", "4e", 0, 0.6707, 0.25], ["O", "8f", 0.1, 0.2691, 0.5884], ["O", "8f", 0.2227, 0.0666, 0.567], ["O", "8f", 0.2253, 0.3882, 0.9417]], "relaxed_in": "r²SCAN+rVV10", "starting_structure": "a calculated one from the Materials Project"}, "ground_state": {"method": "r²SCAN+rVV10", "program": "dft", "energy_above_hull_meV_per_atom": 3, "magnetic_order": "none"}, "notes_on_the_results": {"notes": ["The holes are so heavy that they may hop rather than move in bands, which the calculation assumes.", "The bands are r²SCAN's, corrected by a fit to HSE06's own levels at 39 k-points. Near the edges the fit misses a point that is left out of it by about 8 meV, on average.", "The bands have a gap of 6.42 eV, against a gap of 5.02 eV in r²SCAN with spin–orbit coupling.", "Within 0.3 eV of their top, the valence bands have maxima at Γ (one valley), at the zone-boundary point k = (0.5, 0.5, 0) (one valley), at the zone-boundary point k = (0.5, 0.5, 0) (one valley, 0.04 eV lower), at Γ (one valley, 0.05 eV lower) and further off at other points. Here k is in the reciprocal axes of the conventional cell. Valleys with a barrier of under 15 meV between them count as one.", "The highest power factor is sought among the dopings of 10¹⁷ to 10²¹ per cm³ that give the coefficient the carriers' own sign, and leave the Fermi level within 0.5 eV of the gap. At 300, 600 and 900 K it is still rising at one of those limits."]}, "run_times": {"this_property": ["r²SCAN single point (24 atoms, 40 k-points): 10 s on 4 vCPUs (AMD EPYC).", "r²SCAN single point (24 atoms, 168 k-points): 10 s on 16 vCPUs (AMD EPYC).", "r²SCAN single point with band energies (24 atoms, 40 k-points, bands at 91 k-points): 9 s on 16 vCPUs (AMD EPYC).", "r²SCAN single point with band energies (24 atoms, 40 k-points, bands at 15 k-points): 13 s on 4 vCPUs (AMD EPYC).", "r²SCAN+SOC single point with band energies, 5 runs (24 atoms, 40 k-points): from 13 s (bands at 4 k-points) to 30 s (bands at 60 k-points) on 16 vCPUs (AMD EPYC), summing to 1.7 min.", "Gaussian-process model of a hybrid's correction to the bands, 3 runs: 1 to 2 s each on 4 vCPUs (Intel Xeon), summing to 4 s.", "HSE06+SOC single point with band energies, 2 runs (24 atoms, 20 k-points, light settings): 99 s (bands at 12 k-points) and 2.2 min (bands at 18 k-points) on 16 vCPUs (AMD EPYC).", "BoltzTraP2, band interpolation and Boltzmann transport (24 atoms, 16 bands, 91 irreducible k-points): 9 s on 4 vCPUs (Intel Xeon).", "BoltzTraP2, band interpolation and search for valleys (24 atoms, 16 bands, 91 irreducible k-points): 4 s on 4 vCPUs (Intel Xeon).", "Together these used 96 vCPU-minutes."]}}